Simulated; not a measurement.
{"formula": "Tl3WBr6", "space_group": "P2_1/c", "property": "orbital make-up of the electronic states", "method": {"name": "r²SCAN+U+rVV10 (U = 3 eV on W), with Löwdin's projections of the states", "program": "our DFT code", "known_error": "In our tests on eleven compounds of Cr to Ni, VASP's U, which acts on other orbitals than our DFT code's, gave the d states 1 to 9 points more of the valence edge, in one made the lowest empty state another band's, and moved the d states' centre up by up to 0.4 eV and the anion's p down by up to 0.6 in the five where those were compared, while another choice of orbitals often changes a share by 10 to 60% of itself."}, "notes": ["Our DFT code projects the states on free atoms' orbitals, made orthogonal by Löwdin's method, and our own script averages over energy, so counts and shares are approximate.", "A shell's centre is the mean energy of the middle 80% of its filled states, over all its element's atoms, and its marks are the means around their 10% and 90% points. Its count includes its share of the bonds, so a formally empty shell has one too.", "Energies are from the valence-band top, and states are counted down to −17 eV. A shell may have gaps between its marks, so its centre is a mean and needn't be a level. Weight in a distant band can pull a mark far out, and the centre too.", "The U lowers the filled states of the shell that it acts on and raises the empty ones, so these figures depend on its size.", "The shares of the highest filled and the lowest empty state are means over any states that are degenerate with them. Those within 0.3 eV can differ, since a flatter band nearby can outweigh that state.", "The rest of the states lies in shells that aren't named, such as most elements' outer s, or in no orbital, as between the atoms. Most metals' empty p shells aren't projected on, so their neighbours' counts and shares take in part of that weight.", "These states are calculated without spin–orbit coupling, which would split Br 4p, Tl 6p and W 5d.", "The remaining notes are on the crystal's structure and ground state.", "The magnetic orders were compared without spin–orbit coupling, which is strong on W, and can change which is lowest.", "r²SCAN+U+rVV10 can choose the wrong magnetic order, or give one to a crystal that really has none."], "caution": "The crystal's structure or ground state is in some doubt; see the notes after the results.", "structure": {"cell": {"a": 7.115, "b": 8.484, "c": 12.389, "beta": 120}, "sites": [["Tl", "2a", 0, 0, 0], ["Tl", "4e", 0.1938, 0.0963, 0.7502], ["W", "2d", 0.5, 0, 0.5], ["Br", "4e", 0.1488, 0.1509, 0.4599], ["Br", "4e", 0.2927, 0.7298, 0.4302], ["Br", "4e", 0.4117, 0.0583, 0.2719]], "relaxed_in": "r²SCAN+U+rVV10 (U = 3 eV on W)", "starting_structure": "a guess, made by putting other elements into a known structure and scaling its cell"}, "values": {"filled_shells": {"Tl 6s": {"electrons_per_atom": 1.9, "centre_eV": -3.89, "lower_mark_eV": -5.4, "upper_mark_eV": -0.9}, "Tl 6p": {"electrons_per_atom": 0.8, "centre_eV": null, "lower_mark_eV": null, "upper_mark_eV": -1.2}, "W 5d": {"electrons_per_atom": 4.5, "centre_eV": -2.59, "lower_mark_eV": -5.7, "upper_mark_eV": -0.3}, "Br 4p": {"electrons_per_atom": 5.4, "centre_eV": -2.31, "lower_mark_eV": -4.3, "upper_mark_eV": -0.9}}, "shares_within_0.3_eV_of_the_valence_band_top_percent": {"Br 4p": 52, "W 5d": 34, "Tl 6s": 10, "Tl 6p": 3, "the rest": 1}, "shares_within_0.3_eV_of_the_conduction_band_bottom_percent": {"Tl 6p": 54, "W 5d": 24, "Br 4p": 9, "Tl 6s": 2, "the rest": 11}, "shares_of_the_highest_filled_state_percent": {"Br 4p": 54, "W 5d": 32, "Tl 6s": 11, "Tl 6p": 3, "the rest": 1}, "shares_of_the_lowest_empty_state_percent": {"Tl 6p": 62, "W 5d": 18, "Br 4p": 8, "the rest": 12}}, "ground_state": {"method": "r²SCAN+U+rVV10", "program": "our DFT code", "energy_above_hull_meV_per_atom": 0, "magnetic_order": "antiferromagnetic"}, "notes_on_the_results": {"notes": ["Part of Tl 6p lies far down, among the s bands, which pull its lower mark down to −14.7 eV, and can pull its centre too, which comes out at −4.73 eV, so neither is given as a value.", "The remaining notes are on the crystal's structure and ground state.", "The spins lie 7.1 Å or more apart and hardly couple, so they would be paramagnetic at all but the lowest temperatures.", "The ground state's band edges weren't searched for again with spin–orbit coupling, so its gap with that may be too wide.", "The gap in r²SCAN+U+rVV10 may be too narrow, but a U on Mo or W can also open a gap in a crystal that is really a metal."]}, "run_times": {"this_property": ["Our DFT code, r²SCAN+U+rVV10 single point with density of states (40 atoms, 36 k-points, 200-point k-mesh for the density of states, spin-polarised): 15 min on 16 vCPUs (Intel Xeon)."]}}